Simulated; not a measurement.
{"formula": "Hf3AlN", "space_group": "Cmcm", "property": "dilute substitutional solute", "of": {"solute": "Bi"}, "method": {"name": "r²SCAN supercell, relaxed in a fixed cell and corrected for its strain", "program": "our DFT code", "known_error": "In pure non-magnetic metals, plain r²SCAN missed 22 measured heats of solution by 0.13 eV on average and up to 0.5, 32 changes of volume by 0.6 Å³ and up to 3.8, with transition metals' the worst, and 18 bindings with a vacancy by 0.07 eV and up to 0.2, and all three heats at saturation were 0.3 to 0.7 eV too high; no compound was checked."}, "notes": ["One atom of Bi took the place of one of Al or Hf or N in a supercell of 60 atoms that repeats every 9.9 Å, and the atoms were relaxed in the fixed cell. Each of four unlike sites was calculated.", "An element's sites are numbered in the order in which the structure lists them.", "The values leave out spin–orbit coupling."], "values": {"replaces": "Al", "heat_of_solution_from_its_element_eV": -0.08, "chemical_potential_of_the_replaced_atom_for_that_heat_from_its_element_eV": -1.05, "heat_of_solution_at_saturation_eV": 0.32, "change_of_volume_Å3_per_solute_atom": 6.8}, "structure": {"cell": {"a": 3.308, "b": 11.345, "c": 8.856}, "sites": [["Hf", "4c", 0, 0.0434, 0.25], ["Hf", "8f", 0, 0.3714, 0.0421], ["Al", "4c", 0, 0.7468, 0.25], ["N", "4a", 0, 0, 0]], "relaxed_in": "r²SCAN", "starting_structure": "a calculated one from the Materials Project"}, "ground_state": {"method": "r²SCAN", "program": "our DFT code", "energy_above_hull_meV_per_atom": 0, "magnetic_order": "none"}, "repeats": [{"of": "a solute", "report": ["Bi as a solute, by VASP in r²SCAN, with the atoms where our DFT code left them, and our DFT code's values in brackets: its heat of solution is −0.11 eV (−0.08), its heat at saturation is 0.28 eV (0.32) and it changes the volume by 6.8 Å³ (6.8).", "Only the sites that gave those values were repeated. The repeat keeps the first calculation's atoms and supercell, so it doesn't show whether a lower form was missed, or test the supercell's size. It takes the first calculation's corrections for finer k-points and for the cell's swelling, its bulk modulus, and its chemical potentials as counted from the elements."], "run_times": {"this_calculation": ["Our DFT code, r²SCAN single point (10 atoms, 96 k-points): 7 s on 4 vCPUs (AMD EPYC 9R45)."]}}], "notes_on_the_results": {"notes": ["Its heat of solution on Al is −0.08 eV, counted from rhombohedral Bi (space group R-3m), so dissolving it gives off heat. That is for the growth of the host that favours the solute most, with a chemical potential, counted from the element at 0 K, of −1.05 eV for Al, in equilibrium with solid Hf₃N from Alexandria. The heat would be 2.92 eV on Hf2, 3.77 eV on Hf1 and 4.86 eV on N, in the growth that favours each. So those differences needn't be site preferences. The Bi prefers the site of Al to that of Hf2 by 3.44 eV where the host is grown poorest in Al, the site of Al to that of Hf2 by 2.50 eV where it is poorest in Hf, and the site of Al to that of Hf2 by 3.39 eV where it is poorest in N. At saturation the heat on Al is 0.32 eV, with chemical potentials, counted from the elements at 0 K, of −0.34 eV for Bi and −0.99 eV for Al, in equilibrium with solid Hf₃N₂ from the Materials Project, solid HfBi from the Materials Project and solid Hf₆AlBi₂ from Alexandria. That heat depends on how stable solid Hf₆AlBi₂ really is, for which only a predicted structure was used. The higher the heat at saturation, the less dissolves.", "With the Bi on Al, relaxing moves the nearest atoms: 9 Hf by 0.07 Å outwards on average; 2 Al by 0.10 Å outwards. The Bi stays on the site, and as nearest neighbours has 9 Hf at 2.92 to 3.44 Å and 2 Al at 3.40 Å. By the cell's stress and the host's bulk modulus, each atom of Bi would swell the crystal by 6.8 Å³, or 41% of a mean atom's volume. For the fixed cell's strain, 0.02 eV has been taken off its energy there. This state has no moments, and no run started with one on the solute.", "On Hf2 the Bi would change the volume by +8.2 Å³, and has 2 N at 2.79 Å, 3 Al at 2.81 to 2.95 Å and 5 Hf at 3.05 to 3.33 Å. On Hf1 it would change the volume by +5.6 Å³, and has 2 N at 2.51 Å and 2 Al at 2.88 Å. On N it would change the volume by +32.6 Å³, and has 6 Hf at 2.62 Å.", "No site between the atoms was calculated. Each cell was relaxed again after the Bi had been pushed 0.3 Å off its place, so that no symmetry could hold it. That gained no more than 0.02 eV. A lower form may still have been missed. Zero-point motion and the entropy of vibrations are left out."]}, "run_times": {"this_property": ["Our DFT code, r²SCAN single point (10 atoms, 864 k-points): 23 s on 4 vCPUs (AMD EPYC 9R45).", "Our DFT code, r²SCAN single point, 6 runs: from 13 s (10 atoms, 864 k-points) to 4.8 min (60 atoms, 144 k-points) on 16 vCPUs (AMD EPYC), summing to 14 min.", "Our DFT code, r²SCAN relaxation in a fixed cell, 12 runs (60 atoms, 16 k-points): from 35 s (4 steps) to 2.1 min (6 steps) on 16 vCPUs (AMD EPYC), summing to 14 min.", "Its runs, timed or not, include those on the perfect crystal, but not any shared ones behind its elements' energies and its competing phases."]}}